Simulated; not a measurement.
{"what": "The passage of one Ni atom through graphene with a divacancy.", "series": ["Metals through graphene with a divacancy (the metal changes)", "Ni through openings in graphene (the opening changes)", "Ni through sheets with a divacancy (the sheet changes)"], "method": "Plane-wave PAW DFT in our DFT code, with a smooth cutoff about 480 eV, Gaussian smearing of 0.05 eV, a dipole correction and a search for lower electronic states at each minimum and top. Structures, and every value that names no other method, are from r²SCAN+rVV10 on a shifted 2×2 k-mesh, at its own lattice constant. The values of HSE06+rVV10, rev-vdW-DF2, RPBE are single points at those structures, and not their own minima or saddles. HSE06's rVV10 has our DFT code's own fitted damping. RPBE has no dispersion. Each value under energies includes the change that r²SCAN+rVV10 gave on a shifted 4×4 k-mesh. The periodic cell is neutral, with one guest, and the sheet free-standing, with no substrate, metal film or field. Energies are static, with no zero-point or thermal terms, and with collinear spin and no spin–orbit coupling.", "search": "The learned potential PET-MAD-S 1.6 proposed the structures: it dropped the atom on up to ten spots of each face (or of one, where they're alike) and put it at 16 random places in the sheet, all within 2.5 Å of the defect's middle. The minima and tops given here were then relaxed in r²SCAN+rVV10, with every atom free and the cell fixed, the tops by a climbing elastic band. The atom was also dropped into the widest channel in r²SCAN+rVV10 itself. The path is the lowest over all those hops, which may be joined through copies by symmetry. Hops that looked far lower than the highest weren't climbed. No path was tried on which the atom stays behind in place of one of the sheet's, so a lower route may exist.", "lab_check": "The barriers are unchecked, as we found no measured one for a metal's passage through a known opening. Against related measurements, mostly on supported sheets or bulk crystals, r²SCAN+rVV10 missed two of our marks. Taking a top under the free atom's energy plus 0.3 eV as passable, it gave 4 of 5 reported outcomes (3 of them inferred with DFT's help), but not the only one that was blocked, Au at bilayer silica. For K on graphene it gave a binding 46% (0.46 eV) stronger, and a height just over 7% lower, than those on graphite, against marks of 25% and 7%. It met our marks on 6 bond lengths in graphene's holes (1.2% off on average; 4 are EXAFS fits of N-doped carbon powders) and on adatoms' sites and magnetism (5 of 6 right, but not Co's site).", "known_errors": "The search can miss a lower path or minimum. A second one, with other random starts and twice the effort, moved 5 of 58 random cases' barriers by over 0.1 eV: one down by 0.4 eV (53%), and four up by 8 to 14%. Another learned potential led DFT to a barrier over 0.1 eV lower in 2 of 27 (by 4 to 5%), and to such a deeper minimum in 1 of 28 (by 7% of its binding). Cells about twice as large moved 10 barriers by 0.05 eV on average (1.5% of their mean, but 45% of the smallest), and their binding energies by up to 7%, though the cases that depend most on the k-mesh weren't among them. In 4 cases VASP, on the same structures, differed by up to 0.02 eV in the barrier (at most 8%) and up to 0.13 eV in the binding energy (29% of that one).", "definitions": "A minimum counts if the guest has pulled none of the sheet's atoms from its place and lies within 3.3 Å of the defect's axis, or else only where no other was found. A landing is the lowest such one that an atom dropped from that side relaxed into, which can lie within the sheet, or at which the proposed paths stopped at over 0.5 Å from the middle on that side, if the way from there has the same top. A barrier is the path's top over that landing, so it leaves out the energy to get away again afterwards. The binding energy is the free atom's and the empty sheet's, less that of the deepest minimum that counts, which needn't lie on the path. A height is over the sheet's middle plane, as that lies about the atom. The solid metal is fcc Ni.", "empty_sheet": {"cell": "C70", "unstrained_lattice_constant_A": 2.455, "faces_are_alike": true, "widest_straight_channel_radius_to_the_nuclei_A": 1.77, "buckling_A": 0.01, "cell_moment_muB": {"r²SCAN+rVV10": 0.0, "HSE06+rVV10": 0.0, "rev-vdW-DF2": 0.0, "RPBE": 0.0}, "work_function_of_the_upper_face_eV": 4.47, "about": "This is the lowest form that was found from starts near the plain cut. One whose atoms have hopped to other sites could be lower.", "largest_move_as_the_opening_relaxed_A": 0.34}, "free_atom_moment_muB": {"r²SCAN+rVV10": 2.0, "HSE06+rVV10": 2.0, "rev-vdW-DF2": 2.0, "RPBE": 2.0}, "outcome": "From above the atom relaxes as far as it does from below, so no barrier was found on the way in. What holds it back is the depth of its minimum. In r²SCAN+rVV10 the opening holds the atom 5.3 eV more tightly than the perfect sheet does, so getting away costs more than passing.", "energies": {"barrier_from_above_eV": {"r²SCAN+rVV10": 0.0}, "binding_energy_eV": {"r²SCAN+rVV10": 6.5, "HSE06+rVV10": 5.7, "rev-vdW-DF2": 6.05, "RPBE": 4.96}, "deepest_minimum_over_the_solid_metal_eV": {"r²SCAN+rVV10": -1.66}, "deepest_minimum_over_an_adatom_on_the_perfect_sheet_eV": {"r²SCAN+rVV10": -5.31, "HSE06+rVV10": -5.13, "rev-vdW-DF2": -4.54, "RPBE": -4.21}}, "agreement": {"binding_energy": "The 4 functionals span 1.54 eV (24% of r²SCAN+rVV10's value), and agree on the sign."}, "landing_from_above": {"height_A": 0.01, "nearest_neighbours_A": {"C": [1.86, 1.86, 1.86, 1.86]}, "guest_hirshfeld_moment_muB": 0.0, "guest_bader_charge_e": 0.77, "sheet_bonds_opened": ["C–C from 1.81 to 2.59 Å", "C–C from 1.81 to 2.59 Å"], "largest_move_of_a_sheet_atom_A": 0.43, "cell_moment_muB": {"r²SCAN+rVV10": 0.0, "HSE06+rVV10": 0.0, "rev-vdW-DF2": 0.0, "RPBE": 0.0}, "work_function_of_the_upper_face_eV": 4.66}, "structures": {"about": "Cartesian positions in Å, from r²SCAN+rVV10, of the guest and of 24 of the sheet's atoms about its way.", "cell": [[14.728, 0.0, 0.0], [-7.364, 12.755, 0.0], [0.0, 0.0, 14.0]], "empty": ["C -1.94 2.46 0.00", "C -0.87 1.54 0.00", "C -1.89 3.87 0.00", "C 1.89 -3.87 0.01", "C 0.87 -1.54 0.00", "C 1.94 -2.46 0.00", "C 1.77 0.02 0.00", "C 3.10 -0.45 0.00", "C 0.43 2.20 0.00", "C 1.69 1.48 0.00", "C 0.53 3.72 0.00", "C 3.20 -1.84 0.01", "C 4.29 0.30 0.00", "C 2.95 2.32 0.00", "C 4.23 1.71 0.00", "C -4.29 -0.30 0.00", "C -4.23 -1.71 0.00", "C -2.95 -2.32 0.00", "C -3.10 0.45 0.00", "C -1.77 -0.02 0.00", "C -3.20 1.84 0.00", "C -0.53 -3.72 0.00", "C -1.69 -1.48 0.00", "C -0.43 -2.20 0.00"], "landing_from_above": ["Ni 0.00 0.00 0.03", "C -1.76 2.46 0.01", "C -0.51 1.79 0.02", "C -1.81 3.89 0.01", "C 1.81 -3.89 0.00", "C 0.51 -1.79 0.02", "C 1.76 -2.46 0.01", "C 1.81 0.45 0.02", "C 3.01 -0.30 0.01", "C 0.66 2.57 0.01", "C 1.89 1.85 0.01", "C 0.63 3.96 0.00", "C 3.01 -1.73 0.01", "C 4.28 0.38 0.01", "C 3.11 2.53 0.00", "C 4.32 1.79 0.00", "C -4.28 -0.38 0.00", "C -4.32 -1.79 0.00", "C -3.11 -2.53 0.00", "C -3.01 0.30 0.01", "C -1.81 -0.45 0.02", "C -3.00 1.74 0.01", "C -0.63 -3.96 0.00", "C -1.89 -1.85 0.01", "C -0.66 -2.57 0.01"]}, "run_times": ["relaxation with r²SCAN+rVV10 in our DFT code (2 atoms): 4 s on 8 vCPUs (AMD EPYC).", "starting structures, relaxed by the learned potential PET-MAD-S 1.6 (70 atoms): 71 s on 4 vCPUs (AMD EPYC).", "r²SCAN+rVV10 relaxations in our DFT code, with searches for lower electronic states, 22 runs (70 to 71 atoms): 85 to 601 s each on 16 vCPUs (AMD EPYC, Intel Xeon).", "a search for resting places and paths, by the learned potential PET-MAD-S 1.6 (71 atoms): 173 s on 8 vCPUs (AMD EPYC).", "single points in our DFT code, with searches for lower electronic states, by r²SCAN+rVV10, rev-vdW-DF2, RPBE, 3 runs (1 to 71 atoms): 107 to 481 s each on 16 vCPUs (AMD EPYC).", "HSE06+rVV10 single point in our DFT code, started from r²SCAN+rVV10's, with searches for lower electronic states, 3 runs (1 to 71 atoms): 30 to 44 s each on one H200.", "r²SCAN+rVV10 relaxation of the solid metal in our DFT code (1 atoms): 8 s on 8 vCPUs (AMD EPYC)."]}